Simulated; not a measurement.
{"formula": "Pt9AuSn2", "space_group": "P4/mmm", "property": "plasma frequency and Fermi velocity", "method": {"name": "r²SCAN", "program": "The DFT code and BoltzTraP2 26.3.1", "known_error": "In our tests on 28 metals, its plasma frequencies missed the measured ones by 13% in the median and were mostly too high, most of all in the magnets Fe and FeSn, at 1.7 and 2.6 times the measured."}, "notes": ["BoltzTraP2 interpolated the bands from 270 irreducible k-points. The sums over the Fermi surface are at 300 K, without spin–orbit coupling. The plasma frequency is Drude's, unscreened. All electrons are taken to have one mean free path λ, which isn't calculated. Correlations that make electrons heavier are left out."], "values": {"plasma_frequency_eV": 4.06, "rms_fermi_velocity_1e5_m_per_s": 3.53, "resistivity_times_mean_free_path_1e-16_ohm_m2": 11.8, "lowest_plasma_frequency_eV": 3.34, "highest_plasma_frequency_eV": 4.37, "resistivity_times_mean_free_path_along_best_axis_1e-16_ohm_m2": 10.5, "resistivity_times_mean_free_path_along_worst_axis_1e-16_ohm_m2": 15.7}, "structure": {"cell": {"a": 3.996, "c": 12.125}, "sites": [["Pt", "1a", 0, 0, 0], ["Pt", "2e", 0, 0.5, 0.5], ["Pt", "2g", 0, 0, 0.3358], ["Pt", "4i", 0, 0.5, 0.1677], ["Au", "1c", 0.5, 0.5, 0], ["Sn", "2h", 0.5, 0.5, 0.3278]], "relaxed_in": "r²SCAN", "starting_structure": "a calculated one from the Alexandria database"}, "ground_state": {"method": "r²SCAN", "program": "dft", "energy_above_hull_meV_per_atom": 33, "magnetic_order": "none"}, "notes_on_the_results": {"notes": ["The plasma frequency is 4.37 eV in the ab plane and 3.34 along c, with a root mean square of 4.06. On their own k-mesh, these sums have 0.81 states per eV and atom at the Fermi level.", "The resistivity times λ is 10.5 × 10⁻¹⁶ Ω m² in the ab plane and 15.7 along c, with a harmonic mean of 11.8."]}, "run_times": {"this_property": ["r²SCAN single point with band energies (12 atoms, 256 k-points, bands at 50 k-points): 35 s on 4 vCPUs (Intel Xeon).", "r²SCAN single point with band energies, 4 runs (12 atoms, 256 k-points): from 11 s (bands at 126 k-points) to 25 s (bands at 320 k-points) on 16 vCPUs, summing to 74 s.", "BoltzTraP2, band interpolation and Boltzmann transport, 3 runs (12 atoms, 10 bands): from 3 s (50 irreducible k-points) to 5 s (270 irreducible k-points) on 4 vCPUs (Intel Xeon), summing to 12 s.", "Together these used 23 vCPU-minutes."]}}